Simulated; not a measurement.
{"formula": "FeTi3S6", "space_group": "R-3", "property": "electric field gradients and quadrupole couplings", "method": {"name": "r²SCAN", "program": "dft", "known_error": "In our tests on 74 crystals, none a known magnet or with a U, 83 quadrupole couplings lay typically 10% from the measured ones, but small ones can be far off, and in four salts with nearly degenerate d orbitals Fe's Mössbauer splittings were mostly 1.6 to 3 times too large."}, "notes": ["The gradients are for atoms at rest. Vzz is the tensor's principal value of largest size. A coupling is the size of eQVzz/h, for the isotope's tabulated quadrupole moment Q (Stone, IAEA, INDC(NDS)-0833, 2021). A site's number counts its element's sites in the structure's order.", "The gradients are those of the magnetic state, whose order, uneven filling of the orbitals or slight distortion can give a site a gradient or an asymmetry that the structure's symmetry forbids. Where it makes a site's atoms differ, the largest is given. An NQR line leaves out the hyperfine field of that order, which would split it.", "The remaining notes are on the crystal's structure and ground state.", "Without a U, r²SCAN can turn an insulating sulfide or selenide with moments into a metal, as r²SCAN did GaV₄S₈ in our tests, though most such metals had no gap in HSE06 either.", "r²SCAN can give a metal moments that are too large, or that the real one lacks, and can choose the wrong order."], "caution": "Some of these results are doubtful; see the notes after them.", "values": {"sites": {"Fe": {"Vzz_1e21_V_per_m2": -5.5, "asymmetry": 0.0}, "Ti1": {"Vzz_1e21_V_per_m2": -2.03, "asymmetry": 0.0, "Vzz_axis": "along c", "isotope": "49Ti", "quadrupole_coupling_size_MHz": 12.1, "highest_NQR_line_MHz": 2.6}, "Ti2": {"Vzz_1e21_V_per_m2": -2.54, "asymmetry": 0.0, "Vzz_axis": "along c", "isotope": "49Ti", "quadrupole_coupling_size_MHz": 15.2, "highest_NQR_line_MHz": 3.25}, "S": {"Vzz_1e21_V_per_m2": 3.07, "asymmetry": 0.17, "isotope": "33S", "quadrupole_coupling_size_MHz": 5.15, "highest_NQR_line_MHz": 2.59}}}, "structure": {"cell": {"a": 5.967, "c": 17.126}, "sites": [["Fe", "3a", 0, 0, 0], ["Ti", "3b", 0, 0, 0.5], ["Ti", "6c", 0, 0, 0.1671], ["S", "18f", 0.0018, 0.3342, 0.0834]], "relaxed_in": "r²SCAN", "starting_structure": "a calculated one from the Alexandria database"}, "ground_state": {"method": "r²SCAN", "program": "dft", "energy_above_hull_meV_per_atom": 0, "magnetic_order": "ferrimagnetic"}, "notes_on_the_results": {"notes": ["At Fe and S, a coarser mesh of k-points may change the gradient by up to a quarter, or by 0.04 × 10²¹ V/m² where it is small.", "The remaining notes are on the crystal's structure and ground state.", "Learned potentials relaxed some other structures of this formula and put them higher, and DFT didn't calculate them, so one may still be lower."]}, "run_times": {"this_property": ["r²SCAN single point with electric field gradients, 2 runs (10 atoms, spin-polarised): 51 s (11×11×11 k-mesh) and 89 s (2,646 k-points) on 16 vCPUs (AMD EPYC)."]}}